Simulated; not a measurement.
{"formula": "Ti4CO", "space_group": "I4_1md", "property": "electron–phonon coupling and superconductivity", "method": {"name": "Harmonic phonons and their coupling to the electrons by linear response in r²SCAN, without spin–orbit coupling, and then the isotropic Eliashberg equations, with an assumed μ* of 0.13, the conventional value (arXiv:cond-mat/9604124), which we take at the phonons' root mean square energy", "program": "dft", "known_error": "In our tests on 39 superconductors it gave 0.3 to 5.5 times the measured transition temperature, and typically 1.3 times, on 20 its λ was typically 1.5 times the value inferred from experiment, and a few metals that hardly superconduct, or don't, got transitions of up to 12 K."}, "notes": ["The mesh of phonons stands for a supercell 12 Å wide. The electrons' smearing of 0.4 eV, with which the phonons were calculated, can hide a weak charge-density wave. For the sums over the Fermi surface, the phonons and their coupling were interpolated onto a much denser mesh.", "A transition temperature of zero means that none was found down to 0.1 K."], "structure": {"cell": {"a": 7.035, "c": 6.112}, "sites": [["Ti", "8b", 0, 0.203, 0], ["Ti", "8b", 0, 0.2043, 0.4949], ["C", "4a", 0, 0, 0.7427], ["O", "4a", 0, 0, 0.2525]], "relaxed_in": "r²SCAN", "starting_structure": "a calculated one from the Open Quantum Materials Database"}, "values": {"electron_phonon_coupling_lambda": 0.26, "lambda_by_the_element_that_moves": {"Ti": 0.21, "C": 0.03, "O": 0.02}, "three_lowest_branches_share_of_lambda_percent": 13, "most_strongly_coupled_share_of_the_zone_that_gives_half_of_lambda_percent": 39, "superconducting_temperature_K": 0.0, "superconducting_temperature_at_other_mu_star_K": {"0.10": 0, "0.16": 0}, "superconducting_temperature_anisotropic_K": 0.0, "sommerfeld_coefficient_with_phonon_enhancement_mJ_per_K2_per_mol_of_formula_units": 6.7, "states_of_both_spins_at_fermi_level_per_eV_per_atom": 0.38, "plasma_energy_eV": 2.7, "root_mean_square_fermi_speed_1e6_m_per_s": 0.31, "coupling_weighted_logarithmic_mean_phonon_energy_meV": 32, "coupling_weighted_root_mean_square_phonon_energy_meV": 40, "lambda_times_mean_square_phonon_energy_meV2": 430, "phonon_energy_below_which_half_of_lambda_lies_meV": 30, "highest_phonon_energy_meV": 86}, "ground_state": {"method": "r²SCAN", "program": "dft", "energy_above_hull_meV_per_atom": 5, "magnetic_order": "none"}, "notes_on_the_results": {"notes": ["With an eighth of the points on the mesh for the Fermi surface, λ comes out within 1%. The full mesh's density of states is within 3% of the converged one. The phonons' own mesh wasn't refined."]}, "run_times": {"this_property": ["r²SCAN single point, 2 runs (12 atoms): 9 s (4×4×4 k-mesh) and 32 s (576 k-points) on 4 vCPUs (Intel Xeon 6975P-C).", "r²SCAN relaxation (12 atoms, 256 k-points, 4 steps): 23 s on 4 vCPUs (Intel Xeon 6975P-C).", "r²SCAN DFPT electron–phonon coupling with its ground state, Boltzmann resistivity and Eliashberg equations (12 atoms, 6×6×6 k-mesh, 2×2×2 q-mesh, 14×14×14 fine k- and q-mesh): 17 min on 60 vCPUs (Intel Xeon).", "Together these used 18 vCPU-hours."]}}